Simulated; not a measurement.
{"material": "amorphous SiO₂/largely crystalline HfO₂ with an oxide layer of 50% In and 50% Mo", "family": "dipole layers between amorphous silica and largely crystalline hafnia", "design": {"dopant": "Mo", "codopant": "In", "share": 50}, "added_cations_1e14_per_cm2": {"In": 3.63, "Mo": 3.63}, "method": "Learned potentials made this structure. NEP89 quenched the two films, and PET-MAD relaxed them, and then, with every mass set to 25 u, melted the middle of the stack at 5000 K, held it at 3200 K for 4.5 ps, cooled it to 1400 K in 9 ps and then to 100 K, and relaxed it. r²SCAN at 500 eV (PAW, Γ point, dipole correction) then relaxed it for up to 12 steps, towards 0.12 eV/Å. Atoms tagged 0 stayed where the potentials put them, and those tagged 2 moved as one body. The undoped stacks' and crystalline oxides' values were calculated beforehand in the DFT code, with the same PAW files. A threshold shift is the vacuum step of a blank, which is the same stack with a layer of HfO₂, less this stack's.", "check_against_measurements": "This method missed its check: for six elements, differences between mean shifts were 0.32 V off, where 0.25 was allowed and predicting no change gives 0.44. That supports a large change's direction, and not its size. The other quantities are unchecked. No measured shift was compared for In. No measured shift was compared for Mo.", "limits": "There is no silicon channel, gate metal or fixed charge, and the layer was put at the interface by hand. The potentials have no explicit long-range electrostatics. PET-MAD's energies favour large dipoles more than r²SCAN's do, so it probably exaggerates differences between layers. The slab's free faces can set its gap. The melt's height is fixed by an assumed volume for each oxide, which the added thickness mostly repeats.", "note": "This is one small glass. Its step scatters from glass to glass by 0.6 to 1.2 V, depending on the layer, so only the mean of many is a prediction. A state's shares are as the DFT code divides it among the atoms, and another division would give other shares.", "zero_of_the_shifts": "The blank only adds HfO₂ to HfO₂, which should shift nothing, yet its vacuum step lies 0.26 ± 0.05 V from that of the stack with no layer, for an unknown cause. So the zero of these shifts is unsure by about that much, and those from the blank were mostly more negative than the measured ones. This layer's mean shift is negative from the blank and positive from the stack with no layer, so the calculation doesn't show which way it moves a threshold.", "threshold_shift_of_all_cells_V": {"mean": -0.236, "standard_error": 0.079, "cells": 126, "mean_from_the_stack_with_no_layer": 0.022}, "left_out_of_the_mean_because": "the gap was under 0.2 eV", "r2SCAN": {"vacuum_step_hafnia_less_silica_eV": -1.69, "slab_gap_eV": 0.022, "highest_filled_state_shares": {"O": 0.71, "Si": 0.01, "Hf": 0.02, "In": 0.25, "Mo": 0.0}, "lowest_empty_state_shares": {"O": 0.96, "Si": 0.0, "Hf": 0.03, "In": 0.0, "Mo": 0.0}, "threshold_shift_V": -0.696, "largest_force_left_eV_per_angstrom": 0.093, "dopants": {"In": {"effective_coordination_number": 4.49, "oxygen_bond_angstrom": 2.248, "share_of_its_oxygens_on_Si": 0.38, "share_of_its_oxygens_on_Hf": 0.56}, "Mo": {"effective_coordination_number": 4.18, "oxygen_bond_angstrom": 1.798, "share_of_its_oxygens_on_Si": 0.05, "share_of_its_oxygens_on_Hf": 0.74}}, "Si_O_Si_bridges": 46, "oxygens_on_one_Si": 5, "O_O_bonds": 0}, "structure_from_the_learned_potentials": {"cell_angstrom": [10.5, 10.5, 30.0], "elements": "O Si Si Si O O O Si O O O Si Si O Si O Si Si Si O Si O O Si O O O Si Si O O O O O Si O O Si O O Si O O O O Si O O Si O O O O Si O Si O O O Si Si O O Si O O O O O O O O Hf O O Hf O O O O Hf O O Hf Hf O Hf O O O Hf O Hf O O O O O Hf O Hf O O O Hf O O Hf O O Hf Hf O O Hf O O O O Hf Hf O O O O Hf O Hf O O Hf O O O Hf O O O Hf O Hf O O Hf O O O O O O In O In O O O In O O Mo O Mo In O O O Mo O O Mo", "tags": "11100011111001000110111001011001110001011000001100101011000001110010000121212211121221122211111221212111221211112122221122111122221211222222112111111111111111111111111111", "positions_angstrom": [[4.611, 3.713, 11.949], [5.891, 4.819, 11.698], [6.601, 6.998, 9.442], [1.159, 3.825, 6.051], [6.919, 7.622, 6.067], [6.469, 1.469, 6.288], [3.607, 4.057, 9.791], [0.314, 4.211, 11.435], [9.602, 6.508, 17.241], [9.537, 0.25, 10.606], [6.677, 8.507, 12.875], [8.874, 3.632, 6.377], [10.361, 4.846, 8.552], [1.869, 3.754, 11.679], [3.841, 4.795, 5.855], [1.033, 4.197, 7.638], [7.846, 0.888, 6.966], [8.035, 0.696, 10.155], [6.002, 9.17, 11.546], [4.77, 3.497, 5.456], [9.308, 6.882, 11.512], [10.392, 3.99, 9.893], [10.13, 8.304, 11.452], [8.081, 8.376, 6.951], [1.217, 0.791, 8.288], [9.238, 1.846, 20.825], [1.856, 8.238, 7.469], [3.669, 10.018, 13.398], [2.481, 0.386, 9.555], [8.982, 2.022, 6.67], [10.392, 9.069, 8.921], [7.244, 4.106, 12.215], [5.709, 8.04, 10.423], [8.58, 6.713, 13.013], [2.26, 1.358, 7.185], [3.602, 4.779, 7.454], [3.718, 9.927, 8.679], [8.231, 2.83, 12.276], [2.317, 4.683, 5.263], [7.909, 2.149, 10.828], [3.285, 3.182, 11.093], [7.567, 8.204, 8.51], [1.594, 2.268, 6.037], [10.159, 4.002, 5.425], [4.715, 6.122, 5.534], [6.066, 3.047, 6.339], [5.83, 6.055, 12.795], [6.959, 10.267, 10.902], [0.318, 7.854, 7.944], [0.245, 6.421, 8.718], [1.616, 9.946, 10.59], [8.157, 9.908, 6.41], [3.07, 1.609, 10.538], [4.162, 3.597, 8.397], [9.791, 3.355, 12.316], [6.968, 7.021, 13.456], [7.372, 3.883, 5.815], [3.384, 2.216, 7.998], [7.768, 0.681, 8.551], [3.17, 9.232, 7.302], [5.41, 7.195, 6.543], [5.99, 5.499, 10.232], [8.153, 6.726, 10.411], [0.03, 9.508, 10.442], [5.585, 6.609, 8.058], [2.811, 0.039, 6.409], [4.619, 9.885, 12.071], [9.612, 7.793, 6.824], [8.996, 4.578, 7.699], [4.389, 8.449, 6.611], [5.712, 3.369, 7.911], [2.565, 0.772, 13.228], [4.165, 10.467, 24.308], [3.971, 1.354, 20.422], [5.638, 10.468, 22.924], [5.527, 0.088, 20.121], [2.873, 8.725, 24.681], [8.158, 6.966, 22.729], [0.131, 0.189, 19.497], [6.789, 8.955, 21.068], [0.454, 10.411, 17.297], [8.161, 3.467, 22.73], [6.306, 9.128, 16.11], [4.165, 3.468, 24.311], [6.749, 5.22, 23.215], [2.687, 1.713, 16.033], [0.166, 2.345, 19.365], [5.632, 6.969, 22.921], [0.066, 1.717, 24.732], [0.066, 8.719, 24.734], [3.762, 10.364, 16.786], [0.979, 6.503, 19.558], [7.739, 3.359, 20.551], [6.675, 1.638, 21.099], [6.544, 5.417, 17.137], [2.912, 10.469, 22.723], [5.313, 8.716, 24.737], [4.349, 10.3, 14.817], [9.417, 3.467, 24.312], [0.547, 8.493, 17.936], [1.499, 5.222, 23.21], [1.548, 1.77, 21.089], [9.529, 8.514, 20.208], [3.748, 8.401, 16.984], [1.502, 1.72, 23.208], [0.381, 6.971, 22.919], [2.252, 5.168, 21.157], [6.752, 1.718, 23.217], [4.702, 6.646, 20.216], [1.695, 8.684, 21.112], [2.516, 7.82, 15.294], [6.631, 7.119, 20.153], [5.637, 3.469, 22.924], [6.922, 5.151, 21.1], [1.502, 8.72, 23.207], [0.386, 10.469, 22.918], [0.064, 5.219, 24.734], [5.311, 5.219, 24.737], [7.204, 6.881, 15.048], [3.01, 3.291, 20.579], [9.415, 6.968, 24.311], [8.163, 10.462, 22.731], [1.842, 9.759, 15.859], [4.754, 2.997, 16.912], [10.145, 1.814, 17.483], [8.836, 10.393, 20.651], [2.91, 3.47, 22.727], [9.42, 10.466, 24.31], [8.124, 5.22, 24.685], [8.126, 1.72, 24.686], [2.372, 10.462, 20.331], [2.87, 5.224, 24.68], [6.411, 7.966, 18.357], [7.545, 0.049, 19.164], [6.751, 8.718, 23.214], [2.906, 6.978, 22.725], [0.385, 3.47, 22.919], [2.874, 1.721, 24.68], [4.162, 6.97, 24.309], [5.314, 1.718, 24.737], [5.497, 7.136, 16.581], [1.841, 3.323, 19.042], [8.124, 8.718, 24.687], [2.857, 7.014, 20.632], [5.336, 0.201, 18.075], [4.647, 3.904, 19.662], [2.328, 0.215, 18.275], [4.194, 5.693, 17.572], [9.023, 4.269, 15.82], [8.061, 1.97, 13.603], [9.456, 6.237, 15.151], [4.018, 9.267, 20.222], [8.457, 4.81, 17.794], [0.043, 5.801, 11.667], [8.44, 6.422, 19.378], [6.959, 3.506, 18.674], [3.055, 7.179, 11.59], [9.409, 3.905, 19.442], [4.216, 6.833, 15.062], [10.083, 7.335, 18.93], [0.883, 6.834, 14.931], [7.202, 10.133, 17.248], [8.904, 2.262, 15.452], [7.355, 1.182, 16.432], [2.801, 8.634, 13.434], [1.214, 3.085, 14.261], [5.2, 4.248, 17.96], [8.915, 9.641, 17.084], [10.482, 0.825, 15.172], [1.626, 1.506, 14.672]]}, "structure_after_r2SCAN": {"cell_angstrom": [10.5, 10.5, 30.0], "elements": "O Si Si Si O O O Si O O O Si Si O Si O Si Si Si O Si O O Si O O O Si Si O O O O O Si O O Si O O Si O O O O Si O O Si O O O O Si O Si O O O Si Si O O Si O O O O O O O O Hf O O Hf O O O O Hf O O Hf Hf O Hf O O O Hf O Hf O O O O O Hf O Hf O O O Hf O O Hf O O Hf Hf O O Hf O O O O Hf Hf O O O O Hf O Hf O O Hf O O O Hf O O O Hf O Hf O O Hf O O O O O O In O In O O O In O O Mo O Mo In O O O Mo O O Mo", "tags": "11100011111001000110111001011001110001011000001100101011000001110010000121212211121221122211111221212111221211112122221122111122221211222222112111111111111111111111111111", "positions_angstrom": [[4.576, 3.659, 11.902], [5.836, 4.761, 11.644], [6.615, 6.968, 9.409], [1.159, 3.825, 6.051], [6.919, 7.622, 6.067], [6.469, 1.469, 6.288], [3.547, 4.061, 9.774], [0.266, 4.193, 11.431], [9.191, 6.244, 17.048], [9.493, 0.237, 10.629], [6.601, 8.496, 12.85], [8.874, 3.632, 6.377], [10.361, 4.846, 8.552], [1.821, 3.739, 11.68], [3.841, 4.795, 5.855], [1.033, 4.197, 7.638], [7.846, 0.888, 6.966], [8.003, 0.697, 10.144], [5.957, 9.16, 11.507], [4.77, 3.497, 5.456], [9.267, 6.86, 11.471], [10.375, 3.978, 9.885], [10.063, 8.287, 11.427], [8.081, 8.376, 6.951], [1.217, 0.791, 8.288], [8.837, 1.467, 20.602], [1.856, 8.238, 7.469], [3.44, 9.779, 13.21], [2.449, 0.38, 9.538], [8.982, 2.022, 6.67], [10.392, 9.069, 8.921], [7.18, 4.087, 12.231], [5.696, 7.999, 10.395], [8.465, 6.676, 12.931], [2.26, 1.358, 7.185], [3.602, 4.779, 7.454], [3.718, 9.927, 8.679], [8.163, 2.801, 12.205], [2.317, 4.683, 5.263], [7.863, 2.185, 10.73], [3.226, 3.167, 11.066], [7.567, 8.204, 8.51], [1.594, 2.268, 6.037], [10.159, 4.002, 5.425], [4.715, 6.122, 5.534], [6.066, 3.047, 6.339], [5.707, 6.062, 12.65], [6.895, 10.285, 10.889], [0.318, 7.854, 7.944], [0.245, 6.421, 8.718], [1.594, 9.923, 10.572], [8.157, 9.908, 6.41], [3.024, 1.6, 10.525], [4.162, 3.597, 8.397], [9.714, 3.349, 12.3], [6.856, 6.977, 13.356], [7.372, 3.883, 5.815], [3.384, 2.216, 7.998], [7.768, 0.681, 8.551], [3.17, 9.232, 7.302], [5.41, 7.195, 6.543], [5.994, 5.441, 10.176], [8.133, 6.685, 10.342], [-0.003, 9.502, 10.443], [5.585, 6.609, 8.058], [2.811, 0.039, 6.409], [4.496, 9.763, 11.957], [9.612, 7.793, 6.824], [8.996, 4.578, 7.699], [4.389, 8.449, 6.611], [5.712, 3.369, 7.911], [2.37, 0.546, 13.08], [3.714, 10.059, 24.059], [3.577, 0.939, 20.197], [5.186, 10.06, 22.674], [5.127, -0.335, 19.909], [2.421, 8.317, 24.431], [7.706, 6.559, 22.48], [-0.273, -0.171, 19.253], [6.353, 8.55, 20.827], [0.131, 10.066, 17.035], [7.709, 3.06, 22.481], [6.026, 8.794, 15.997], [3.714, 3.06, 24.062], [6.298, 4.813, 22.966], [2.326, 1.273, 15.967], [-0.229, 1.982, 19.147], [5.181, 6.561, 22.672], [-0.385, 1.31, 24.482], [-0.386, 8.311, 24.484], [3.421, 9.949, 16.623], [0.613, 6.099, 19.273], [7.338, 2.932, 20.312], [6.268, 1.224, 20.836], [6.216, 4.926, 16.751], [2.46, 10.061, 22.473], [4.862, 8.309, 24.487], [4.046, 9.922, 14.68], [8.966, 3.06, 24.062], [0.161, 8.181, 17.782], [1.047, 4.814, 22.96], [1.135, 1.385, 20.836], [9.099, 8.116, 19.997], [3.43, 7.96, 16.708], [1.051, 1.312, 22.959], [-0.07, 6.563, 22.669], [1.847, 4.76, 20.899], [6.301, 1.31, 22.967], [4.281, 6.228, 19.972], [1.252, 8.277, 20.855], [2.266, 7.503, 14.963], [6.246, 6.654, 20.045], [5.186, 3.061, 22.675], [6.477, 4.723, 20.861], [1.05, 8.312, 22.957], [-0.065, 10.062, 22.668], [-0.388, 4.812, 24.484], [4.859, 4.811, 24.488], [7.016, 6.666, 14.926], [2.627, 2.881, 20.328], [8.964, 6.561, 24.062], [7.712, 10.054, 22.481], [1.508, 9.316, 15.642], [4.432, 2.53, 16.62], [9.787, 1.47, 17.24], [8.46, 10.013, 20.433], [2.458, 3.062, 22.478], [8.968, 10.058, 24.061], [7.672, 4.813, 24.435], [7.675, 1.312, 24.436], [1.954, 10.056, 20.122], [2.418, 4.816, 24.431], [5.931, 7.348, 18.22], [7.195, -0.344, 18.914], [6.299, 8.311, 22.965], [2.454, 6.57, 22.476], [-0.067, 3.063, 22.669], [2.422, 1.313, 24.43], [3.711, 6.562, 24.06], [4.862, 1.31, 24.488], [5.26, 6.712, 16.333], [1.448, 2.943, 18.804], [7.672, 8.31, 24.438], [2.415, 6.62, 20.394], [4.997, -0.19, 17.873], [4.231, 3.51, 19.343], [1.964, -0.233, 18.074], [3.88, 5.256, 17.194], [8.808, 3.977, 15.652], [7.95, 1.804, 13.42], [9.233, 5.904, 14.969], [3.603, 8.839, 19.991], [8.089, 4.462, 17.575], [-0.008, 5.785, 11.652], [8.005, 6.026, 19.147], [6.578, 3.122, 18.423], [3.212, 7.232, 11.074], [9.008, 3.535, 19.232], [4.03, 6.558, 14.751], [9.723, 6.993, 18.709], [0.662, 6.461, 14.741], [6.899, 9.934, 16.998], [8.698, 1.969, 15.304], [6.993, 0.955, 16.149], [2.613, 8.367, 13.098], [1.078, 2.884, 14.194], [4.847, 3.805, 17.646], [8.593, 9.391, 16.798], [10.255, 0.533, 14.911], [1.389, 1.263, 14.503]]}, "run_times": ["melt and quench of 2 cells with the learned potential PET-MAD, 64 runs (170 atoms): 1,964 to 9,350 s each on 4 vCPUs (AMD EPYC, Intel Xeon).", "r²SCAN relaxation, 128 runs (170 atoms): 116 to 1,309 s each on 16 vCPUs (AMD EPYC, Intel Xeon).", "HSE06 single point, 4 runs (170 atoms): 805 to 995 s each on 16 vCPUs (Intel Xeon)."]}